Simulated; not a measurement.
{"formula": "Eu3InO", "space_group": "Pm-3m", "property": "Bader charges", "method": {"name": "r²SCAN+rVV10, with Bader's analysis of the density", "program": "our DFT code", "known_error": "In our tests on over 100 crystals, our DFT code's and VASP's mean charges of an element differed by 0.01 e in the median, and by about 0.3 e at most, in perchlorates, where our DFT code's match a calculation with all the electrons."}, "notes": ["A Bader charge is not an oxidation state: in a salt it's usually smaller, and in an alloy it also counts how the atoms share the space.", "Our own script averages the atoms' charges, and gives any maximum of the density on a bond between two like atoms of a non-metal or metalloid to those atoms.", "Electrons between the atoms, as in an electride, count as an atom's unless the density has a maximum there.", "The remaining notes are on the crystal's structure and ground state.", "r²SCAN puts Eu's filled 4f levels too high, which narrows the gap of a compound of divalent Eu or closes it, and its volume can be 5% too small. It also binds trivalent Eu too weakly, by about 0.6 eV for each Eu atom beyond its usual error, in our test against measurement."], "caution": "The crystal's structure or ground state is in some doubt; see the notes after the results.", "structure": {"cell": {"a": 4.996}, "sites": [["Eu", "3c", 0, 0.5, 0.5], ["In", "1a", 0, 0, 0], ["O", "1b", 0.5, 0.5, 0.5]], "relaxed_in": "r²SCAN+rVV10", "starting_structure": "a calculated one from the Materials Project"}, "values": {"mean_charges_e": {"Eu": 1.15, "In": -1.96, "O": -1.47}, "mean_basin_volumes_Å3": {"Eu": 22.1, "In": 44.9, "O": 13.6}}, "ground_state": {"method": "r²SCAN+rVV10", "program": "our DFT code", "energy_above_hull_meV_per_atom": 0, "magnetic_order": "ferromagnetic", "kind_of_order_is_decided_in_this_method": false}, "notes_on_the_results": {"notes": ["The remaining notes are on the crystal's structure and ground state.", "The magnetic order is undecided, since the lowest states are too close to rank with confidence.", "r²SCAN+rVV10 can choose the wrong magnetic order in a metal."]}, "run_times": {"this_property": ["Our DFT code, r²SCAN+rVV10 single point with Bader charges (5 atoms, 864 k-points, spin-polarised): 44 s on 4 vCPUs (AMD EPYC)."]}}